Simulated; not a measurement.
{"formula": "K2CuPt2O6", "space_group": "C2/m", "property": "Bader charges", "method": {"name": "r²SCAN+U (U = 3 eV on Cu), with Bader's analysis of the density", "program": "our DFT code", "known_error": "In our tests on over 100 crystals, our DFT code's and VASP's mean charges of an element differed by 0.01 e in the median, and by about 0.3 e at most, in perchlorates, where our DFT code's match a calculation with all the electrons."}, "notes": ["A Bader charge is not an oxidation state: in a salt it's usually smaller, and in an alloy it also counts how the atoms share the space.", "Our own script averages the atoms' charges, and gives any maximum of the density on a bond between two like atoms of a non-metal or metalloid to those atoms.", "The values leave out spin–orbit coupling.", "The remaining notes are on the crystal's structure and ground state.", "In our tests on ten oxides and oxychlorides of divalent Cu, the gap in r²SCAN with a U missed measured ones by 0.4 eV on average, and was from 1.0 too narrow to 0.4 too wide.", "r²SCAN+U can choose the wrong magnetic order, or give one to a crystal that really has none.", "Where Cu is beyond divalent, the gap and the moments can be false: r²SCAN with a U gave both to LaCuO₃, whose films are paramagnetic metals (Wang et al., arXiv:2504.07369, 2025)."], "caution": "The crystal's structure or ground state is in some doubt; see the notes after the results.", "structure": {"cell": {"a": 5.311, "b": 9.559, "c": 6.248, "beta": 105.86}, "sites": [["K", "4g", 0, 0.1596, 0], ["Cu", "2c", 0, 0, 0.5], ["Pt", "4h", 0, 0.3341, 0.5], ["O", "4i", 0.2776, 0, 0.3416], ["O", "8j", 0.2242, 0.177, 0.6695]], "relaxed_in": "r²SCAN+U (U = 3 eV on Cu)", "starting_structure": "a calculated one from the Alexandria database"}, "values": {"mean_charges_e": {"K": 0.86, "Cu": 1.21, "Pt": 1.54, "O": -1.0}, "mean_basin_volumes_Å3": {"K": 18.0, "Cu": 9.6, "Pt": 13.4, "O": 12.7}}, "ground_state": {"method": "r²SCAN+U", "program": "our DFT code", "energy_above_hull_meV_per_atom": 0, "magnetic_order": "ferromagnetic", "kind_of_order_is_decided_in_this_method": false}, "notes_on_the_results": {"notes": ["The basins leave out 3% of the cell, where the density is under 0.001 electrons per bohr³.", "The remaining notes are on the crystal's structure and ground state.", "The magnetic order is undecided, since the lowest states are too close to rank with confidence.", "The gap depends on the order: in r²SCAN+U and on the same k-points, another state, with opposed spins and no net moment, has a gap that is 0.12 eV wider."]}, "run_times": {"this_property": ["Our DFT code, r²SCAN+U single point with Bader charges (11 atoms, 240 k-points, spin-polarised): 26 s on 16 vCPUs (Intel Xeon)."]}}